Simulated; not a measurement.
{"material": "amorphous Mo₇₁Ir₂₉", "family": "amorphous metals", "design": {"base": "Mo", "second": "Ir", "second_percent": 29, "third": null, "third_percent": 0, "fourth": null, "fourth_percent": 0}, "nominal_atomic_percent": {"Ir": 29.0, "Mo": 71.0}, "method": "One cell of this glass, which learned potentials quenched from the melt and DFT then relaxed. One cell's values scatter about the glass's. So fast a quench leaves more disorder than a real glass has, and the composition may really crystallise or unmix. VASP then calculated the cells in r²SCAN at one k-point, without spin. A cell counts as relaxed if no force is over 0.15 eV/Å. For the moduli, our DFT code relaxed the atoms of this cell further, to a tolerance of 0.01 eV/Å, in r²SCAN at one k-point, at VASP's volume and with spin treated as in VASP. No atom moved by more than 0.03 Å. Our DFT code then relaxed the atoms again under each of six strains, at ±1%. A cell gives no moduli if an atom then moves by over 0.15 Å. One k-point is coarse for a metal, so a finer mesh could move the moduli either way. The moduli are Voigt's averages, an upper bound. Neighbours are counted within the mean of their solid-angle shells, and their means are over the atoms. The mean bond length averages each kind of bond's median. The formation energy is from the elements' crystals and molecules, whose runs had their own cutoff and k-meshes, with no correction.", "check_against_measurements": {"summary": "Against measurements on amorphous metals, this method's mean error, and its root-mean-square error in a change, were: density 3% high and 9% (31 cases); Young's modulus 9% low and 17% (58 cases, and 2 with no value). Over amorphous materials of all sorts, they were 1% high and 2% for 50 bond lengths, and 1% high and 13% for 53 coordination numbers. No formation energy or thermal conductivity was compared. Magnetisations were compared almost only for alloys rich in Fe, Co and Ni. The spins start parallel, so a dilute alloy can keep a moment here and really be no ferromagnet, as Co₄₅Y₅₅ did, with 0.12 T. Moduli for which DFT relaxed the atoms under strain, as here, weren't compared with measurements. In those that were, a learned potential proposed how the atoms shift, which relaxes them less fully, and so gives stiffer values. So this record's method is probably further below measured moduli, on average, than that comparison shows.", "properties": {"density": {"bar": "missed, with an error in a change of 9%, against a bar of 5.5% and 80% for predicting no change", "least_change_taken_as_resolved": "10%"}, "Young's modulus": {"bar": "unchecked", "least_change_taken_as_resolved": "22%"}}}, "atoms_in_the_cell": {"Ir": 30, "Mo": 73}, "density_g_per_cm3": 13.146, "youngs_modulus_gpa": 167.884, "mean_coordination": 12.524, "mean_bond_length_angstrom": 2.838, "formation_energy_ev_per_atom": 0.083, "bulk_modulus_gpa": 271.917, "shear_modulus_gpa": 60.083, "failures": [], "structure_from_the_learned_potential": {"cubic_cell_side_angstrom": 11.735, "positions_angstrom": {"Ir": [[10.658, 6.085, 1.764], [4.287, 11.338, 9.754], [9.069, 0.328, 8.217], [7.473, 10.551, 2.104], [5.764, 5.973, 7.182], [0.038, 3.219, 9.393], [1.955, 8.345, 4.395], [4.694, 5.729, 2.408], [2.011, 10.33, 2.069], [4.298, 10.686, 6.818], [0.732, 2.844, 4.923], [1.176, 5.563, 0.374], [3.049, 6.239, 7.722], [11.455, 9.628, 3.433], [6.963, 2.326, 7.335], [3.385, 8.874, 8.769], [2.782, 4.07, 3.97], [7.025, 10.739, 9.411], [10.524, 6.19, 6.421], [9.007, 6.779, 4.175], [6.021, 8.722, 7.821], [0.678, 0.935, 1.681], [2.886, 1.588, 3.272], [6.105, 7.822, 5.264], [5.428, 9.023, 10.597], [7.008, 7.825, 2.706], [5.692, 2.482, 0.752], [9.656, 9.917, 10.027], [7.934, 0.338, 4.271], [11.196, 10.404, 7.849]], "Mo": [[7.9, 1.585, 1.8], [8.629, 0.272, 11.301], [4.632, 3.882, 8.506], [6.064, 7.129, 0.48], [4.963, 3.627, 5.901], [8.275, 4.522, 6.556], [3.983, 2.184, 10.68], [5.149, 3.202, 3.245], [2.153, 1.826, 8.983], [3.737, 8.31, 6.205], [2.259, 3.627, 7.124], [10.163, 11.357, 5.593], [0.856, 8.191, 1.273], [6.932, 4.637, 1.842], [9.608, 5.325, 9.056], [6.571, 1.694, 9.819], [10.374, 1.95, 0.473], [10.191, 4.31, 4.492], [1.997, 11.017, 8.306], [5.327, 1.086, 5.267], [3.546, 0.557, 1.016], [0.392, 3.699, 2.398], [3.448, 10.851, 4.139], [9.251, 2.707, 9.073], [4.094, 5.926, 5.086], [11.281, 0.466, 9.881], [11.606, 6.939, 3.959], [9.248, 2.006, 6.107], [0.59, 9.344, 10.054], [8.02, 3.356, 11.263], [0.69, 0.321, 4.194], [1.326, 2.759, 11.686], [2.894, 9.478, 11.443], [8.38, 9.4, 4.679], [1.258, 10.371, 5.875], [10.553, 7.559, 11.201], [11.064, 3.708, 6.928], [4.501, 1.382, 7.845], [1.351, 5.66, 5.575], [2.665, 4.677, 10.117], [5.383, 4.754, 11.191], [1.759, 7.12, 10.028], [2.662, 1.175, 6.035], [1.717, 0.067, 11.071], [7.97, 9.086, 0.071], [9.263, 3.986, 2.115], [6.787, 5.433, 4.446], [0.135, 1.211, 7.202], [2.002, 6.098, 2.686], [10.643, 4.502, 11.352], [10.257, 1.857, 3.553], [7.444, 2.891, 4.318], [6.924, 11.282, 6.661], [8.112, 7.129, 6.871], [8.616, 9.546, 7.493], [3.501, 7.0, 0.345], [3.258, 3.815, 1.184], [7.131, 4.759, 9.117], [8.375, 6.074, 0.105], [5.874, 10.129, 4.305], [7.831, 7.673, 9.611], [9.542, 8.414, 2.105], [4.878, 9.721, 1.546], [0.531, 5.588, 8.413], [11.206, 10.403, 0.476], [6.041, 11.636, 0.04], [10.496, 7.805, 8.542], [9.912, 11.392, 2.41], [10.581, 8.68, 5.757], [4.894, 6.683, 9.552], [4.121, 8.075, 3.192], [5.524, 0.625, 2.752], [1.065, 8.091, 7.285]]}}, "structure_relaxed_by_dft": {"cubic_cell_side_angstrom": 11.728, "positions_angstrom": {"Ir": [[10.586, 6.077, 1.732], [4.306, 11.368, 9.791], [9.067, 0.31, 8.157], [7.43, 10.528, 2.139], [5.779, 5.975, 7.159], [11.64, 3.141, 9.588], [1.873, 8.295, 4.404], [4.668, 5.726, 2.529], [1.997, 10.353, 2.113], [4.37, 10.679, 6.846], [0.775, 2.82, 4.905], [1.08, 5.625, 0.239], [3.086, 6.26, 7.745], [11.385, 9.651, 3.47], [6.976, 2.229, 7.331], [3.45, 8.93, 8.763], [2.795, 4.086, 3.938], [7.042, 10.735, 9.373], [10.533, 6.122, 6.45], [9.018, 6.705, 4.15], [6.015, 8.648, 7.817], [0.658, 0.906, 1.66], [2.836, 1.575, 3.277], [6.077, 7.816, 5.268], [5.458, 9.055, 10.599], [6.972, 7.749, 2.721], [5.662, 2.484, 0.738], [9.645, 9.901, 9.948], [7.937, 0.315, 4.268], [11.185, 10.363, 7.779]], "Mo": [[7.817, 1.586, 1.844], [8.591, 0.267, 11.241], [4.664, 3.942, 8.514], [6.041, 7.136, 0.486], [5.011, 3.608, 5.873], [8.256, 4.466, 6.565], [3.902, 2.232, 10.654], [5.125, 3.164, 3.268], [2.071, 2.022, 8.905], [3.703, 8.318, 6.222], [2.503, 3.717, 6.88], [10.165, 11.347, 5.562], [0.892, 8.195, 1.359], [6.925, 4.643, 1.882], [9.643, 5.292, 9.028], [6.425, 1.701, 9.8], [10.359, 1.955, 0.42], [10.263, 4.258, 4.6], [2.011, 11.084, 8.294], [5.332, 1.051, 5.272], [3.504, 0.58, 1.021], [0.419, 3.792, 2.447], [3.462, 10.83, 4.17], [9.154, 2.68, 9.094], [4.057, 5.966, 5.161], [11.249, 0.459, 9.824], [11.564, 6.873, 3.906], [9.304, 2.001, 6.115], [0.615, 9.437, 10.004], [7.97, 3.339, 11.33], [0.674, 0.303, 4.17], [1.295, 2.77, 0.093], [2.93, 9.511, 11.454], [8.428, 9.352, 4.61], [1.301, 10.343, 5.883], [10.653, 7.521, 11.18], [11.178, 3.678, 7.054], [4.463, 1.41, 7.842], [1.303, 5.662, 5.531], [2.659, 4.711, 10.105], [5.393, 4.723, 11.161], [1.795, 7.233, 10.017], [2.666, 1.141, 6.017], [1.744, 0.141, 10.993], [8.086, 9.118, 0.123], [9.235, 3.976, 2.182], [6.762, 5.446, 4.43], [0.186, 1.184, 7.194], [1.94, 6.07, 2.6], [10.564, 4.516, 11.396], [10.244, 1.847, 3.509], [7.493, 2.866, 4.326], [6.96, 11.239, 6.632], [8.134, 7.098, 6.8], [8.62, 9.497, 7.455], [3.526, 6.983, 0.363], [3.252, 3.93, 1.115], [7.146, 4.768, 9.098], [8.315, 6.058, 0.062], [5.878, 10.075, 4.266], [7.808, 7.628, 9.701], [9.525, 8.394, 2.08], [4.863, 9.758, 1.525], [0.568, 5.535, 8.463], [11.221, 10.369, 0.464], [6.074, 11.638, 0.047], [10.47, 7.768, 8.57], [9.868, 11.384, 2.33], [10.617, 8.59, 5.734], [4.919, 6.71, 9.55], [4.019, 8.12, 3.125], [5.492, 0.594, 2.749], [1.078, 8.059, 7.375]]}}, "run_times": ["tight r²SCAN relaxation in our DFT code, 4 runs (97 to 103 atoms): 67 to 134 s each on 16 vCPUs (AMD EPYC, Intel Xeon).", "r²SCAN relaxations in our DFT code at a strain of each sign, 11 runs (97 to 103 atoms): 83 to 235 s each on 16 vCPUs (AMD EPYC, Intel Xeon)."]}